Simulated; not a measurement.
{"formula": "AgGaSeS", "space_group": "I2_12_12_1", "property": "quasiparticle band gap", "method": {"name": "G₀W₀ from r²SCAN with the DFT code's correction for the incomplete basis, without phonons or spin–orbit coupling, but for the values that name the coupling", "program": "The DFT code, with the basis correction from", "known_error": "In our tests on 29 compounds of Ag, G₀W₀ from r²SCAN with the basis correction and the self-energy's diagonal alone missed 16 measured band gaps by 0.2 eV on average (by 7% in the median) and by 0.4 at worst, and was too wide in 4 and too narrow in 12. It lay from 0.27 eV below to 0.70 eV above the 13 measured optical gaps, which excitons can lower, and differed from them by 9% in the median. Spin–orbit coupling was included in those tests."}, "notes": ["For the gap with spin–orbit coupling, each band edge is moved as the coupling moves it in r²SCAN."], "structure": {"cell": {"a": 5.767, "b": 5.989, "c": 10.694}, "sites": [["Ag", "4c", 0, 0.25, 0.1056], ["Ga", "4c", 0, 0.25, 0.6229], ["Se", "4a", 0.2736, 0, 0.25], ["S", "4b", 0.25, 0.5467, 0]], "relaxed_in": "r²SCAN", "starting_structure": "a calculated one from the Open Quantum Materials Database"}, "values": {"band_gap_eV": 2.14, "gap_type": "direct", "valence_top_at": "Γ", "conduction_bottom_at": "Γ", "least_direct_gap_eV": 2.14, "numerical_error_eV": 0.25, "quasiparticle_weight_at_valence_top": 0.76, "quasiparticle_weight_at_conduction_bottom": 0.8, "gap_between_the_same_states_in_r²SCAN_eV": 1.25, "gap_between_the_same_states_with_bare_exchange_eV": 7.9, "band_gap_with_spin_orbit_eV": 2.12, "least_direct_gap_with_spin_orbit_eV": 2.12}, "measured": ["Measured on AgGaSSe (alloy, I-42d): band gap 2.33 eV (nanostructure, UV-vis absorption edge extrapolation)."], "ground_state": {"method": "r²SCAN", "program": "dft", "energy_above_hull_meV_per_atom": 4, "band_gap_eV": 1.25, "magnetic_order": "none"}, "notes_on_the_results": {"notes": ["On 64 k-points, with the screening and the empty bands cut off at 100 eV, G₀W₀'s gap is an unconverged 1.85 eV between the final edge states. Extrapolating the mesh, from 32 and 64 points, changes that by +0.03 eV. The DFT code's own correction for the incomplete basis, taken from two further runs on that finer mesh, one without it and one with it and with the program's own choice of bands and screening cutoff, changes it by +0.26 eV. The numerical error is about ±0.25 eV, mostly from the basis. The basis's share of that error isn't measured for this crystal, but is taken as 40% of the correction, and at least 0.25 eV.", "The compact d levels of Ag converge very slowly with the basis in GW, so where they form a band edge, the gap rests on the DFT code's correction for that basis, and may be off by a few tenths of an eV.", "As is usual, this G₀W₀ takes only the self-energy's diagonal, and linearises the quasiparticle equation. The weights Z are from the runs without the basis correction.", "The DFT code gives the quasiparticle levels and their correction for the basis, and our own scripts extrapolate them in k-points and interpolate them onto a denser mesh of k-points."]}, "run_times": {"this_property": ["G₀W₀@r²SCAN quasiparticle energies with their ground state (8 atoms, 32 k-points, 473 bands, 100 eV screening cutoff): 48 s on 4 vCPUs (AMD EPYC).", "G₀W₀@r²SCAN quasiparticle energies with their ground state (8 atoms, 4×4×4 k-mesh, 473 bands, 100 eV screening cutoff): 27 s on 16 vCPUs (AMD EPYC).", "r²SCAN single point with band energies, 2 runs (8 atoms, 72 k-points): 14 s (bands at 1 k-point) and 15 s (bands at 16 k-points) on 4 vCPUs (AMD EPYC).", "G₀W₀@r²SCAN quasiparticle energies without the basis correction, with their ground state (8 atoms, 4×4×4 k-mesh, 473 bands, 100 eV screening cutoff): 86 s on 4 vCPUs (Intel Xeon).", "G₀W₀@r²SCAN quasiparticle energies with the basis correction, with their ground state (8 atoms, 4×4×4 k-mesh, 300 bands, 100 eV screening cutoff): 72 s on 4 vCPUs (Intel Xeon).", "r²SCAN+SOC single point with band energies (8 atoms, 72 k-points, with a search for the band edges over many further k-points): 17 s on 16 vCPUs (AMD EPYC).", "Together these used 27 vCPU-minutes."]}}